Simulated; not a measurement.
{"formula": "TiTa3N4", "space_group": "Pm-3m", "property": "thermal expansion", "method": {"name": "harmonic phonons by finite displacements in r²SCAN", "program": "Our DFT code for the forces and phonopy 4.13 for the interpolation, with our own scripts for the force constants and sums", "known_error": "In our tests of r²SCAN, 11 of 136 crystals with a measured structure had an imaginary mode, and in 7 crystals whose lowest mode was at 20i to 73i cm⁻¹, VASP's lay within 9 cm⁻¹ of it."}, "notes": ["The electrons are smeared by 0.15 eV, which weakens any anomaly that comes from the Fermi surface.", "In a metal an imaginary mode can depend on the functional: in our test on a compound without moments, one of about 70i cm⁻¹ in r²SCAN was a real 75 in PBEsol.", "The k-points can move a metal's low modes far: in our tests a denser mesh raised one by half in one metal, and made a large imaginary one real in another.", "The values leave out spin–orbit coupling."], "caution": "Some of these results are doubtful; see the notes after them.", "structure": {"cell": {"a": 4.361}, "sites": [["Ti", "1a", 0, 0, 0], ["Ta", "3c", 0, 0.5, 0.5], ["N", "1b", 0.5, 0.5, 0.5], ["N", "3d", 0.5, 0, 0]], "relaxed_in": "r²SCAN", "starting_structure": "an ordered model of a disordered alloy, made by putting other elements into a structure from the Materials Project or the Crystallography Open Database and relaxing it with the learned potential PET-OMat"}, "values": {"mean_linear_expansion_at_300_K_1e-6_per_K": null}, "ground_state": {"method": "r²SCAN", "program": "our DFT code", "energy_above_hull_meV_per_atom": 265, "magnetic_order": "none"}, "notes_on_the_results": {"notes": ["No expansion was calculated, since the quasi-harmonic approximation needs every phonon to be real.", "The imaginary modes weren't calculated again with more k-points, although too few can make one where the bands are steep.", "There are imaginary modes at 3 of the 5 wavevectors that were calculated. The lowest calculated mode is 203i cm⁻¹ at Γ. It has 70% of its kinetic energy on Ta, 18% on N and 12% on Ti. N moves furthest. So the crystal, as calculated, would distort at 0 K, unless zero-point motion prevents it. Heat can make such a structure stable, which harmonic phonons can't show."]}, "run_times": {"this_property": ["Our DFT code, r²SCAN single point (8 atoms, 1,024 k-points): 10 s on 4 vCPUs (AMD EPYC).", "Our DFT code, r²SCAN single point, 13 runs: from 14 s (8 atoms, 1,024 k-points) to 87 s (32 atoms, 256 k-points) on 16 vCPUs (AMD EPYC), summing to 8.2 min.", "phonopy, phonon spectrum and thermal properties from given force constants (8 atoms): 1 s on 4 vCPUs (AMD EPYC).", "phonopy, phonon density of states from given force constants (8 atoms): 2 s on 4 vCPUs (AMD EPYC).", "Together these used 2.2 vCPU-hours."]}}